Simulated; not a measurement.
{"formula": "FeRh6Pt2", "space_group": "P4_2/mnm", "property": "band gap", "method": {"name": "HSE06, without phonons or spin–orbit coupling", "program": "dft", "known_error": "In our tests HSE06 closed several narrow gaps, of up to 0.3 eV, and an optical one of 0.75 eV. A zero can also be false where the real crystal has a lower symmetry."}, "notes": ["The remaining notes are on the crystal's structure and ground state.", "r²SCAN puts the magnetic metals Cr, Fe and Co too low in energy beside many of their compounds, so one that has been made can seem unstable, most of all where that element is among its competing phases.", "r²SCAN can give a metal moments that are too large, or that the real one lacks, and can choose the wrong order."], "structure": {"cell": {"a": 8.114, "c": 3.818}, "sites": [["Fe", "2a", 0, 0, 0], ["Rh", "4f", 0.3349, 0.3349, 0], ["Rh", "8i", 0.0019, 0.3338, 0], ["Pt", "4g", 0.3364, 0.6636, 0]], "relaxed_in": "r²SCAN", "starting_structure": "a calculated one from the Alexandria database"}, "values": {"band_gap_eV": 0.0}, "ground_state": {"method": "r²SCAN", "program": "dft", "energy_above_hull_meV_per_atom": 44, "band_gap_eV": 0.0, "band_gap_with_spin_orbit_eV": 0.0, "magnetic_order": "antiferromagnetic"}, "run_times": {"this_property": ["HSE06 single point with band energies (18 atoms, 64 k-points, bands at 9 k-points, spin-polarised): 17 min on 16 vCPUs (Intel Xeon).", "HSE06 single point (18 atoms, 64 k-points, spin-polarised): 8.5 min on 16 vCPUs (Intel Xeon).", "Together these used 6.8 vCPU-hours."]}}